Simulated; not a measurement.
{"formula": "CoRhAsO6", "space_group": "P-31c", "property": "lattice thermal conductivity", "of": {"temperature_K": 300}, "method": {"name": "the phonons' Boltzmann equation with three-phonon, four-phonon and isotope scattering but none by electrons or spins, and wave-like tunnelling between branches, on forces from r²SCAN+U", "program": "The DFT code, phono3py 4.13 and FourPhonon 1.3, with our own scripts for the force constants", "known_error": "In our test of r²SCAN near 300 K on 44 crystals that are bonded in three dimensions, it lay typically 13% above single crystals' measured values and 50% above polycrystals', and one in ten was off by a factor of 2. None of those was a metal or a magnet, or held hydrogen."}, "notes": ["The conductivity is a mean over directions, for the perfect lattice as it is at 0 K, whether or not that survives to this temperature.", "The force constants were fitted to the forces in 78 randomly displaced supercells, without the long-range forces of Born charges, which need a gap.", "The forces are those of the ferromagnetic state that was calculated, at 0 K. Heat that the spins carry is left out, and so is their scattering of phonons. That scattering would lower the lattice's part, above all where the spins are disordered.", "The strongest bonds set the cubic forces' share, which says little of a loosely held atom.", "The carriers' medians are weighted by the heat that each mode carries, and that of the free path needn't be the product of the other two. These medians follow whichever modes still carry the heat, so more scattering can raise them.", "The carriers' speed along a direction is only its part that way, and the figures that name no direction are of the mean.", "Branches are counted from the lowest at each wavevector.", "The phonons' mesh has 405 wavevectors, and a listed mode's share of the heat is that of all its equivalent wavevectors together. The modes nearest Γ also stand for the longer waves that the mesh misses, so their shares, and those of the lowest frequencies, depend on the mesh.", "Tunnelling between branches is in the conductivity, and is left out of the shares of the heat and of the medians.", "The crystal is taken as perfectly ordered, and any mixing of its elements on one kind of site, as in a solid solution, would usually lower the conductivity, and greatly if their masses differ widely.", "The heat capacity and the diffusivity too are the vibrations' alone.", "The supercells' electrons are smeared by 0.2 eV, which weakens any anomaly that comes from the Fermi surface.", "Wavevectors q are in the reciprocal axes of the conventional cell.", "The remaining notes are on the crystal's structure and ground state.", "r²SCAN+U can choose the wrong magnetic order, or give one to a crystal that really has none."], "caution": "Some of these results are doubtful; see the notes after them.", "structure": {"cell": {"a": 4.949, "c": 8.677}, "sites": [["Co", "2b", 0, 0, 0], ["Rh", "2c", "1/3", "2/3", 0.25], ["As", "2d", "2/3", "1/3", 0.25], ["O", "12i", 0.0184, 0.3606, 0.6342]], "relaxed_in": "r²SCAN+U (U = 2.3 eV on Co)", "starting_structure": "a calculated one from the Alexandria database"}, "values": {"conductivity_W_per_m_K": 15, "conductivity_by_axis_W_per_m_K": {"a": 18, "b": 18, "c": 8.4}, "isotopically_pure_conductivity_W_per_m_K": 15, "conductivity_in_100_nm_grains_W_per_m_K": 8.9, "conductivity_by_axis_within_one_100_nm_grain_W_per_m_K": {"a": 11, "b": 11, "c": 4.9}, "frequency_below_which_heat_is_carried_in_100_nm_grains_cm-1": {"50%": 113, "90%": 232}, "percent_of_heat_by_the_lowest_three_branches_in_100_nm_grains": 55, "lattice_thermal_diffusivity_mm2_per_s": 5.1, "isochoric_heat_capacity_MJ_per_m3_K": 2.93, "heat_carriers": {"median_free_path_nm": 53, "median_speed_km_per_s": 3.5, "median_lifetime_ps": 14, "percent_of_heat_capacity_that_carries_half_the_heat": 1.2}, "heat_carriers_along_the_best_direction": {"median_speed_km_per_s": 3.1, "median_lifetime_ps": 13, "percent_of_heat_capacity_that_carries_half_the_heat": 0.71}, "heat_carriers_along_the_worst_direction": {"median_speed_km_per_s": 2.3, "median_lifetime_ps": 16, "percent_of_heat_capacity_that_carries_half_the_heat": 0.58}, "frequency_below_which_heat_is_carried_cm-1": {"50%": 85, "90%": 203}, "percent_of_heat_by_frequency_cm-1": {"0 to 50": 18, "50 to 100": 41, "100 to 150": 26, "150 to 200": 5, "200 to 250": 5, "250 to 300": 2, "over 300": 3}, "percent_of_heat_by_branch": {"1": 18, "2": 26, "3": 24, "4": 6, "5": 10, "6": 4, "7 to 54": 13}, "modes_that_carry_the_most_heat": [{"branch": 3, "at": "q = (1/9, 0, 0)", "equivalent_wavevectors": 6, "frequency_cm-1": 66, "speed_km_per_s": 7.5, "lifetime_ps": 41, "percent_of_heat": 9.4}, {"branch": 2, "at": "q = (1/9, 0, 0)", "equivalent_wavevectors": 6, "frequency_cm-1": 36, "speed_km_per_s": 4.1, "lifetime_ps": 88, "percent_of_heat": 6.1}, {"branch": 1, "at": "q = (1/9, 0, 1/5)", "equivalent_wavevectors": 12, "frequency_cm-1": 41, "speed_km_per_s": 3.4, "lifetime_ps": 59, "percent_of_heat": 4.9}, {"branch": 3, "at": "q = (1/9, 0, 1/5)", "equivalent_wavevectors": 12, "frequency_cm-1": 76, "speed_km_per_s": 6.7, "lifetime_ps": 16, "percent_of_heat": 4.8}, {"branch": 3, "at": "q = (0, 0, 1/5)", "equivalent_wavevectors": 2, "frequency_cm-1": 41, "speed_km_per_s": 5.3, "lifetime_ps": 85, "percent_of_heat": 3.2}, {"branch": 2, "at": "q = (1/9, 0, 1/5)", "equivalent_wavevectors": 12, "frequency_cm-1": 44, "speed_km_per_s": 3.9, "lifetime_ps": 23, "percent_of_heat": 2.4}, {"branch": 2, "at": "q = (2/9, −1/9, 1/5)", "equivalent_wavevectors": 6, "frequency_cm-1": 69, "speed_km_per_s": 3.9, "lifetime_ps": 43, "percent_of_heat": 1.9}, {"branch": 5, "at": "q = (2/9, 0, 1/5)", "equivalent_wavevectors": 12, "frequency_cm-1": 132, "speed_km_per_s": 6.4, "lifetime_ps": 8.5, "percent_of_heat": 1.9}], "heat_capacity_weighted_anharmonic_linewidth_percent_of_frequency": 1.1, "cubic_forces_at_classical_thermal_displacements_percent_of_harmonic": 12, "four_phonon_percent_of_heat_carrying_phonons_scattering": 4, "tunnelling_percent_of_conductivity": 2}, "ground_state": {"method": "r²SCAN+U", "program": "dft", "energy_above_hull_meV_per_atom": 78, "magnetic_order": "ferromagnetic", "kind_of_order_is_decided_in_this_method": false}, "notes_on_the_results": {"notes": ["In r²SCAN+U the crystal has no gap, or one of under 0.1 eV. Heat that electrons carry, which is most of a good metal's, is left out, and so is their scattering of phonons. In our test, InAs, InSb and black phosphorus, whose calculated gaps are under 0.1 eV, came within 13% of their measured conductivities. Cu, TiC and θ-TaN came within 15% of the lattice's part in published calculations that have that scattering, but W was 4 times as high. Al was about 2 to 3.5 times as high as published even without it. TiN, HfN, TaC and NbC, which were checked for their high values, were 4 to 9 times as high as published lattice parts.", "The conductivity would be 5% higher without four-phonon scattering, and unchanged in the relaxation-time approximation.", "Our own correction for the longest sound waves, which phono3py's mesh samples poorly, gives 14% of the conductivity.", "The grains' walls are taken to scatter every phonon. The conductivity in grains includes 0.29 W/(m K) of tunnelling, which was calculated again with the walls' scattering added to the modes' widths. The values by axis within one grain include tunnelling.", "By the fitted force constants, the lowest optical mode at Γ is 96 cm⁻¹, moving the atoms mostly perpendicular to c, with 40% of its kinetic energy on Rh, 32% on As and 29% on O; and the lowest mode of the waves that double the cell, at A, is 62 cm⁻¹, moving the atoms mostly perpendicular to c, with 34% of its kinetic energy on Rh, 28% on O, 25% on As and 13% on Co. A mode can be low because its atoms are heavy, so these shares needn't show which atom is held most loosely.", "A separate calculation of its harmonic spectrum, by frozen waves, found no imaginary mode at its own wavevectors.", "The remaining notes are on the crystal's structure and ground state.", "The magnetic order is undecided, since the lowest states are too close to rank with confidence.", "The Co and Rh ions lie on a symmetry axis and, by a rough count from the net moment, may have their d level partly filled, and no run started from a Jahn–Teller distortion that alternates from ion to ion. So r²SCAN+U could have missed a gap that needs such a distortion, or an order of the orbitals or charges.", "The crystal comes out as a metal with its U, which suits insulators: a U favours moments, and an order of charges or orbitals that would open a gap can be missed.", "The ground state leaves out spin–orbit coupling, which is strong on Rh, and can change or remove the moments, and with them the order and any gap."]}, "run_times": {"this_property": ["Drawing of randomly displaced supercells: 2 s on 4 vCPUs (Intel Xeon).", "r²SCAN+U single point, 82 runs (spin-polarised): from 74 s (54 atoms, 30 k-points) to 11 min (90 atoms, 48 k-points) on 16 vCPUs (Intel Xeon), summing to 4.4 h.", "phono3py and FourPhonon, phonon Boltzmann transport with three-phonon scattering and randomly sampled four-phonon processes, after a fit of force constants to given forces (18 atoms, 405 three-phonon q-points): 5.3 min on 16 vCPUs (AMD EPYC).", "Together these used 72 vCPU-hours."]}}